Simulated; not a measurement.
{"material": "amorphous Sn₅₉In₄₁ oxide", "nominal_atomic_percent": {"In": 14.67, "O": 64.22, "Sn": 21.11}, "how_its_cells_were_made": "The learned potential PET-MAD-S 1.6 cooled 6 melts of about 100 atoms (starting temperature 3300 to 3800 K) at 73 to 250 K/ps, with its pressure corrected to DFT's, to 45% of their starting temperature, and then to 300 K in a few ps. VASP, in r²SCAN+rVV10 without spin, then relaxed each glass's atoms and volume at 0 K. Springs kept the hot anions from pairing. So fast a quench leaves more disorder than a real glass has, and the composition may really crystallise or unmix.", "cell": "Number 5 of 6. One cell's values scatter about the glass's.", "atoms_in_the_cell": {"In": 14, "O": 63, "Sn": 21}, "structure": {"method": "A learned potential's quench, last relaxed in r²SCAN+rVV10 by our DFT code.", "cubic_cell_side_angstrom": 10.868, "positions_angstrom": {"In": [[3.21, 4.4, 0.91], [9.08, 4.9, 10.24], [5.97, 2.16, 4.1], [1.87, 5.22, 8.2], [4.91, 4.61, 6.12], [8.1, 2.09, 1.44], [7.71, 8.34, 5.06], [8.31, 1.58, 8.85], [10.61, 10.47, 8.0], [9.05, 7.28, 1.68], [1.73, 7.26, 3.52], [4.18, 7.24, 9.57], [8.93, 1.47, 5.33], [10.67, 7.42, 6.87]], "O": [[10.72, 0.49, 4.61], [4.29, 2.92, 10.62], [4.07, 3.71, 7.88], [1.84, 1.34, 5.83], [5.15, 5.48, 10.06], [8.94, 3.64, 8.66], [4.81, 5.11, 2.05], [8.17, 10.45, 4.49], [3.29, 9.12, 5.39], [1.38, 3.29, 0.71], [9.28, 3.68, 5.61], [0.84, 7.09, 8.68], [9.6, 1.19, 7.29], [10.62, 5.94, 0.54], [1.65, 0.41, 8.64], [9.04, 8.66, 6.67], [4.0, 0.77, 7.73], [7.25, 6.0, 2.68], [3.67, 6.32, 7.63], [4.02, 8.91, 8.17], [3.52, 8.03, 2.94], [2.74, 0.19, 3.65], [9.32, 9.33, 9.25], [2.72, 8.61, 10.45], [8.2, 2.65, 3.47], [6.3, 7.99, 6.69], [6.18, 4.25, 4.48], [9.53, 3.54, 1.0], [9.2, 8.09, 3.52], [9.99, 5.21, 3.44], [1.58, 3.11, 8.77], [0.96, 6.51, 5.24], [4.07, 2.75, 5.26], [1.82, 5.6, 2.25], [5.3, 0.23, 4.99], [6.09, 1.88, 2.02], [4.37, 6.34, 5.03], [10.67, 8.61, 0.77], [2.49, 5.84, 10.3], [5.94, 8.42, 3.93], [3.48, 2.55, 2.32], [10.56, 5.31, 7.13], [0.88, 9.29, 6.76], [5.05, 10.75, 10.35], [8.01, 6.46, 0.14], [0.94, 3.34, 3.75], [1.95, 4.07, 6.34], [7.94, 9.15, 1.16], [9.75, 0.37, 1.88], [8.17, 6.11, 5.47], [8.57, 6.58, 8.42], [6.98, 1.98, 5.98], [7.87, 0.72, 10.73], [6.31, 1.95, 8.59], [6.23, 8.25, 9.66], [7.21, 10.42, 7.87], [4.98, 10.34, 1.94], [6.49, 4.68, 7.56], [7.06, 3.85, 10.81], [2.67, 0.65, 0.16], [10.37, 0.89, 10.03], [0.8, 9.09, 3.71], [5.47, 7.47, 1.18]], "Sn": [[6.07, 9.3, 0.52], [8.45, 4.98, 7.18], [9.82, 10.01, 3.43], [1.53, 10.29, 5.17], [4.39, 9.78, 3.76], [1.08, 7.36, 10.62], [4.47, 1.3, 0.99], [5.63, 3.69, 9.22], [6.36, 5.59, 0.79], [9.39, 10.23, 0.19], [2.76, 2.33, 7.27], [7.66, 8.44, 8.24], [5.87, 0.68, 6.98], [4.32, 7.83, 6.5], [8.09, 4.66, 4.04], [2.57, 2.19, 4.04], [0.28, 4.58, 5.3], [0.22, 4.36, 1.96], [3.3, 10.34, 9.34], [5.12, 6.76, 3.16], [1.24, 1.81, 10.23]]}}, "density": {"method": "The volume that VASP's r²SCAN+rVV10 gave after the learned potential's quench.", "known_error": "It was 4% from the measured density (root mean square) in 45 oxide glasses and dense films.", "g_per_cm3": 6.61}, "thermal_conductivity": {"method": "Calculated by the harmonic theory of Allen and Feldman, in r²SCAN+rVV10 without spin, by our plane-wave PAW DFT code. That relaxed the cell's atoms again at its volume, to 0.003 eV/Å, and found its force constants by perturbation theory, at 500 eV and Γ. They were interpolated to 4×4×4 wavevectors, with the long-ranged forces of the Born charges. A mode's diffusivity sums its couplings to the others by the heat flux, and we gave that sum's delta function a Gaussian's standard deviation of 1.1 meV, which is four spacings of the lower half of the modes. The modes have Bose–Einstein statistics, and the structure is frozen at every temperature. Anharmonicity, the long free paths of sound waves, any electrons' heat and a film's interfaces are left out.", "known_error": "It usually reads low, and it failed its check on films. For about 55 bulk oxide glasses at room temperature, it gave a median 0.8 of the measured value, and 0.65 to 1.1 for eight in ten. About a quarter of those were measured as diffusivities, which we multiplied by our own heat capacities. For 19 oxide and nitride films the median was 0.8 too, but that range was 0.5 to 1.6, and it predicted the changes between one laboratory's films no better than assuming none. In–Zn and In–Ga–Zn oxides read 0.45 to 0.75, and no oxide of Hf or Zr could be checked. Other temperatures are nearly unchecked, and the cold values can be much lower still, as Si₃N₄'s was at 100 K.", "cautions": ["Some of these results are doubtful; see the notes after them."], "at_300_k_w_per_m_k": 0.776, "along_x_y_and_z_at_300_k_w_per_m_k": [0.763, 0.781, 0.785], "by_temperature_w_per_m_k": {"100 K": 0.43, "150 K": 0.566, "200 K": 0.661, "250 K": 0.728, "300 K": 0.776, "400 K": 0.835, "500 K": 0.867, "600 K": 0.886}, "notes_on_the_results": {"cautions": ["In this cell, some interpolated modes away from Γ are imaginary, and are left out."]}}, "dielectric_response": {"method": "Perturbation theory in r²SCAN+rVV10 by our DFT code, on a shifted 2×2×2 mesh, with the ions' part from the harmonic modes at Γ. One soft mode can dominate that part in a cell.", "known_error": "These weren't themselves checked against measurements. In 356 oxide cells both constants were a median 2% above those of a method in VASP, whose static constant erred by about 25% against measured oxides. That one was 1.6 to 1.8 times too high for five of nine films with much La or Zr, and only 0.4 to 0.6 of the four highest measured constants, those of Nb₂O₅, SrTa₂O₆, LaLuO₃ and a bismuth borate.", "electronic_dielectric_constant": 4.3, "static_dielectric_constant": 23.1, "mean_born_charges_e": {"In": 3.35, "O": -2.09, "Sn": 4.05}}, "notes_on_the_results": {"remarks": ["2 of the 6 melts showed Bragg peaks at first, and ended amorphous only when cooled again, faster."]}, "run_times": ["r²SCAN+rVV10 relaxation, perturbation theory with a field and Allen–Feldman sums in our DFT code (98 atoms): 648 s on 16 vCPUs (AMD EPYC)."]}